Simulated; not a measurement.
{"formula": "Sr2Co3RuGe4", "space_group": "P-4m2", "property": "magnetic ground state among collinear orders", "method": {"name": "r²SCAN", "program": "dft", "known_error": "On metals of V to Ni other than oxides and halides in our tests, it told rightly whether a magnet has a net moment or is an antiferromagnet in 82 of 96, made strong magnets' net moments 14% too large on average, and gave moments to 13 of 22 that have no magnetic order. Its competing phases and elements may have used any of our builds. Put on one zero, their energies agreed within 0.13 meV per atom in nine of ten, but about one magnetic run in fifty ended in another state."}, "notes": ["The moments are spins alone, and a site's is that within a sphere whose radius is about 0.4 of its atom's shortest bond.", "A label such as Co1 counts that element's sites, in the structure's order.", "r²SCAN puts the magnetic metals Cr, Fe and Co too low in energy beside many of their compounds, so one that has been made can seem unstable, most of all where that element is among its competing phases.", "Plain r²SCAN's moments in the antiferromagnetic metals that we tested were about right where the measured ones are large, but 1 to 2 μB too high where those are about 2 μB or less. Plain r²SCAN also gives moments, small or large, to many metals that have no magnetic order."], "caution": "Some of these results are doubtful; see the notes after them.", "structure": {"cell": {"a": 4.134, "c": 10.652}, "sites": [["Sr", "2g", 0, 0.5, 0.2485], ["Co", "1a", 0, 0, 0], ["Co", "1b", 0.5, 0.5, 0], ["Co", "1c", 0.5, 0.5, 0.5], ["Ru", "1d", 0, 0, 0.5], ["Ge", "2g", 0, 0.5, 0.6101], ["Ge", "2g", 0, 0.5, 0.8912]], "relaxed_in": "r²SCAN", "starting_structure": "a calculated one, made by putting other elements into a structure from the Materials Project or the Crystallography Open Database and relaxing it with the learned potential PET-OMat"}, "values": {"magnetic_order": "antiferromagnetic", "kind_of_order_is_decided_in_this_method": true, "net_moment_μB_per_formula_unit": 0.0, "site_moments_μB": {"Co1": [1.37, -1.37], "Co2": [1.4, -1.4]}, "list_of_orders": [{"order": "the ground state's order (spins opposed in half of the Co1–Co2 pairs at 2.91 Å and all of the Co1–Co1 pairs at 4.11 Å)", "energy_meV_per_magnetic_atom": -34}, {"order": "spins opposed in all of the Co1–Co2 pairs at 2.91 Å, none of the Co1–Co1 pairs at 4.11 Å, none of the Co2–Co3 pairs at 5.35 Å and all of the Co1–Co3 pairs at 6.09 Å", "energy_meV_per_magnetic_atom": 0}, {"order": "spins opposed in all of the Co1–Co2 pairs at 2.91 Å and none of the Co1–Co1 pairs at 4.11 Å (1.0 μB on only 2/3 of the Co)", "energy_meV_per_magnetic_atom": 3.7}]}, "ground_state": {"method": "r²SCAN", "program": "dft", "energy_above_hull_meV_per_atom": 5}, "notes_on_the_results": {"notes": ["By their coarse meshes of k-points, the list's energies can be several meV off.", "Spins are opposed in half of the Co1–Co2 pairs at 2.92 Å and in all of the Co1–Co1 pairs at 4.13 Å. The spins form alternating (110) layers, 2.9 Å apart.", "This is the lowest state found from nine collinear starts. The list's distances and energies, per magnetic atom, are from rougher runs with fewer k-points, on the structure relaxed from parallel spins. With the two compared states relaxed and with the full k-points, this state lies 40 meV per magnetic atom below the state that parallel spins led to. Some spins of a parallel start turned over by themselves, so there is no relaxed parallel state to compare with. The list leaves out further states, from +4.0 up. The atoms that count as magnetic here are 2/3 of the Co."]}}